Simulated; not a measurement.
{"material": "amorphous SiO₂/largely crystalline HfO₂ with an oxide layer of 50% Lu and 50% Nb", "family": "dipole layers between amorphous silica and largely crystalline hafnia", "design": {"dopant": "Nb", "codopant": "Lu", "share": 50}, "added_cations_1e14_per_cm2": {"Lu": 3.63, "Nb": 3.63}, "method": "Learned potentials made this structure. NEP89 quenched the two films, and PET-MAD relaxed them, and then, with every mass set to 25 u, melted the middle of the stack at 5000 K, held it at 3200 K for 4.5 ps, cooled it to 1400 K in 9 ps and then to 100 K, and relaxed it. r²SCAN at 500 eV (PAW, Γ point, dipole correction) then relaxed it for up to 12 steps, towards 0.12 eV/Å. Atoms tagged 0 stayed where the potentials put them, and those tagged 2 moved as one body. The undoped stacks' and crystalline oxides' values were calculated beforehand in the DFT code, with the same PAW files. A threshold shift is the vacuum step of a blank, which is the same stack with a layer of HfO₂, less this stack's.", "check_against_measurements": "This method missed its check: for six elements, differences between mean shifts were 0.32 V off, where 0.25 was allowed and predicting no change gives 0.44. That supports a large change's direction, and not its size. The other quantities are unchecked. No measured shift was compared for Lu. No measured shift was compared for Nb.", "limits": "There is no silicon channel, gate metal or fixed charge, and the layer was put at the interface by hand. The potentials have no explicit long-range electrostatics. PET-MAD's energies favour large dipoles more than r²SCAN's do, so it probably exaggerates differences between layers. The slab's free faces can set its gap. The melt's height is fixed by an assumed volume for each oxide, which the added thickness mostly repeats.", "note": "This is one small glass. Its step scatters from glass to glass by 0.6 to 1.2 V, depending on the layer, so only the mean of many is a prediction. A state's shares are as the DFT code divides it among the atoms, and another division would give other shares.", "zero_of_the_shifts": "The blank only adds HfO₂ to HfO₂, which should shift nothing, yet its vacuum step lies 0.26 ± 0.05 V from that of the stack with no layer, for an unknown cause. So the zero of these shifts is unsure by about that much, and those from the blank were mostly more negative than the measured ones.", "threshold_shift_of_all_cells_V": {"mean": 0.104, "standard_error": 0.074, "cells": 128, "mean_from_the_stack_with_no_layer": 0.369}, "r2SCAN": {"vacuum_step_hafnia_less_silica_eV": -1.988, "slab_gap_eV": 3.144, "highest_filled_state_shares": {"Si": 0.02, "O": 0.93, "Hf": 0.0, "Nb": 0.0, "Lu": 0.05}, "lowest_empty_state_shares": {"Si": 0.0, "O": 0.31, "Hf": 0.06, "Nb": 0.62, "Lu": 0.01}, "threshold_shift_V": 0.147, "largest_force_left_eV_per_angstrom": 0.082, "dopants": {"Lu": {"effective_coordination_number": 5.72, "oxygen_bond_angstrom": 2.228, "share_of_its_oxygens_on_Si": 0.29, "share_of_its_oxygens_on_Hf": 0.67}, "Nb": {"effective_coordination_number": 4.93, "oxygen_bond_angstrom": 1.942, "share_of_its_oxygens_on_Si": 0.3, "share_of_its_oxygens_on_Hf": 0.55}}, "Si_O_Si_bridges": 42, "oxygens_on_one_Si": 12, "O_O_bonds": 0}, "structure_from_the_learned_potentials": {"cell_angstrom": [10.5, 10.5, 30.0], "elements": "Si O O O O Si Si O O O Si O Si O O Si Si O Si Si O O O O O O O Si O O Si O O O O O O O Si O Si Si O O Si O Si O O O O Si O O O O Si O O O Si O O Si O O Si O O Si Si Si O O O O Hf O O Hf Hf O O O O O Hf O O O O O Hf O O O Hf O O O O O O Hf O O Hf Hf Hf O O O O O Hf O O Hf Hf Hf O O Hf O O Hf O O O O Hf Hf O O Hf O Hf O Hf Hf O Hf Hf O O Nb O Lu O O O O Lu Lu O O Nb O O O Lu O Nb O O O O Nb", "tags": "111110100100100011010101010011010011110010011010100100100001111001011011112111211211121112121122212211112122121221111112222221212122112222122222111111111111111111111111", "positions_angstrom": [[9.427, 2.538, 12.09], [7.404, 9.599, 12.683], [3.508, 8.964, 11.814], [9.745, 9.535, 11.504], [6.884, 4.615, 17.007], [1.683, 9.349, 6.217], [9.194, 6.767, 9.942], [3.358, 4.165, 8.813], [4.925, 0.256, 5.975], [8.236, 7.71, 10.871], [9.61, 0.079, 6.402], [5.833, 0.377, 8.442], [4.843, 2.316, 11.312], [0.012, 7.313, 9.094], [5.95, 8.423, 5.646], [5.747, 9.278, 8.712], [7.52, 2.309, 10.114], [1.546, 4.838, 10.395], [7.364, 8.308, 6.49], [1.529, 2.034, 17.086], [2.105, 6.207, 8.061], [10.393, 3.773, 12.535], [8.967, 1.576, 6.224], [8.444, 2.746, 15.445], [4.511, 8.769, 7.766], [5.415, 8.649, 10.164], [7.072, 8.589, 8.073], [4.584, 9.181, 6.172], [0.025, 1.512, 11.517], [2.698, 1.83, 16.006], [1.116, 0.447, 8.522], [5.66, 1.108, 12.137], [8.209, 4.13, 6.914], [3.106, 8.949, 5.494], [3.061, 8.946, 14.454], [8.833, 2.926, 18.684], [6.023, 2.904, 10.304], [3.403, 0.822, 13.436], [8.014, 2.541, 7.146], [8.266, 6.064, 8.814], [8.614, 8.627, 12.156], [0.682, 6.831, 7.689], [0.907, 7.991, 6.611], [1.371, 10.048, 12.707], [7.213, 0.638, 12.195], [1.533, 2.036, 8.508], [0.518, 10.488, 11.432], [8.243, 2.182, 8.718], [1.384, 5.802, 12.789], [2.145, 10.183, 7.529], [6.48, 2.259, 6.738], [2.92, 9.771, 13.104], [10.131, 0.107, 7.959], [10.202, 5.732, 7.033], [7.643, 0.771, 10.639], [7.892, 6.78, 6.32], [8.597, 5.654, 7.264], [3.987, 2.076, 7.548], [8.492, 9.428, 6.082], [9.775, 5.803, 11.088], [0.539, 5.009, 11.655], [3.545, 6.649, 10.171], [8.504, 3.254, 10.976], [5.31, 1.259, 7.179], [0.48, 10.253, 5.523], [3.628, 2.002, 10.235], [3.064, 2.584, 8.746], [1.266, 10.342, 10.009], [5.037, 6.892, 12.308], [2.675, 5.5, 9.38], [4.385, 7.752, 11.121], [1.62, 5.202, 14.288], [0.204, 5.574, 15.078], [7.102, 5.402, 20.823], [1.974, 9.306, 22.692], [0.474, 0.741, 17.109], [6.443, 6.921, 17.169], [8.781, 8.15, 18.648], [8.973, 9.306, 22.69], [5.479, 1.59, 20.395], [1.898, 1.418, 20.405], [3.725, 8.98, 24.505], [3.625, 2.696, 20.676], [5.419, 0.193, 18.835], [0.175, 0.235, 20.872], [1.97, 1.334, 22.49], [9.115, 1.805, 17.065], [5.608, 8.09, 18.758], [3.803, 0.15, 20.786], [5.473, 4.055, 22.69], [8.945, 0.271, 18.719], [8.974, 4.058, 22.694], [5.521, 6.839, 20.437], [7.242, 2.688, 20.591], [3.723, 1.288, 24.445], [0.222, 6.54, 24.455], [3.725, 10.419, 22.974], [2.085, 5.291, 18.835], [7.224, 6.538, 24.45], [1.975, 4.058, 22.689], [0.25, 5.518, 20.814], [4.608, 3.892, 15.279], [7.091, 1.506, 17.188], [7.162, 4.181, 19.144], [0.226, 3.728, 24.504], [5.397, 3.023, 18.876], [5.473, 7.834, 24.08], [0.223, 10.421, 22.975], [1.977, 6.768, 20.265], [7.222, 3.729, 24.506], [0.281, 2.681, 20.348], [0.223, 8.982, 24.504], [8.971, 1.335, 22.494], [3.952, 9.617, 17.14], [3.722, 4.096, 19.264], [3.794, 5.425, 20.817], [0.348, 3.171, 16.965], [9.03, 1.528, 20.393], [9.061, 6.887, 20.326], [8.973, 7.835, 24.081], [8.975, 6.586, 22.496], [3.725, 6.538, 24.452], [5.473, 2.583, 24.08], [5.471, 1.334, 22.494], [0.223, 1.288, 24.447], [5.668, 0.242, 16.69], [7.222, 8.98, 24.505], [0.348, 8.201, 16.288], [5.471, 6.582, 22.497], [7.264, 7.976, 20.649], [8.974, 2.583, 24.08], [1.973, 7.836, 24.084], [5.47, 1.606, 15.148], [7.23, 0.183, 20.784], [0.224, 5.173, 22.981], [5.474, 9.305, 22.688], [3.724, 5.172, 22.979], [7.224, 1.287, 24.451], [7.295, 9.403, 19.127], [7.224, 5.17, 22.979], [1.972, 6.586, 22.5], [1.974, 2.583, 24.076], [7.225, 10.421, 22.977], [3.723, 3.729, 24.504], [9.185, 7.86, 13.503], [3.676, 9.387, 19.085], [8.832, 5.485, 18.903], [2.951, 7.871, 16.153], [0.342, 7.944, 20.127], [5.475, 5.609, 18.774], [8.197, 6.859, 16.089], [3.728, 7.998, 20.516], [4.862, 5.733, 14.016], [0.212, 9.275, 18.378], [2.798, 6.069, 14.95], [4.348, 3.244, 12.578], [6.669, 3.425, 15.523], [2.108, 3.66, 14.21], [6.78, 4.669, 14.225], [2.286, 2.52, 18.507], [0.148, 4.261, 18.924], [8.313, 1.642, 12.964], [9.728, 7.183, 15.207], [6.853, 9.173, 16.917], [2.051, 10.386, 19.047], [5.076, 6.976, 15.867], [2.408, 7.967, 18.396], [3.644, 2.465, 14.383]]}, "structure_after_r2SCAN": {"cell_angstrom": [10.5, 10.5, 30.0], "elements": "Si O O O O Si Si O O O Si O Si O O Si Si O Si Si O O O O O O O Si O O Si O O O O O O O Si O Si Si O O Si O Si O O O O Si O O O O Si O O O Si O O Si O O Si O O Si Si Si O O O O Hf O O Hf Hf O O O O O Hf O O O O O Hf O O O Hf O O O O O O Hf O O Hf Hf Hf O O O O O Hf O O Hf Hf Hf O O Hf O O Hf O O O O Hf Hf O O Hf O Hf O Hf Hf O Hf Hf O O Nb O Lu O O O O Lu Lu O O Nb O O O Lu O Nb O O O O Nb", "tags": "111110100100100011010101010011010011110010011010100100100001111001011011112111211211121112121122212211112122121221111112222221212122112222122222111111111111111111111111", "positions_angstrom": [[9.42, 2.547, 12.099], [7.421, 9.595, 12.668], [3.497, 8.904, 11.732], [9.738, 9.558, 11.451], [7.118, 4.493, 16.73], [1.683, 9.349, 6.217], [9.191, 6.771, 9.933], [3.358, 4.165, 8.813], [4.925, 0.256, 5.975], [8.225, 7.716, 10.847], [9.61, 0.079, 6.402], [5.833, 0.377, 8.442], [4.876, 2.335, 11.238], [0.012, 7.313, 9.094], [5.95, 8.423, 5.646], [5.747, 9.278, 8.712], [7.531, 2.315, 10.102], [1.515, 4.829, 10.35], [7.364, 8.308, 6.49], [1.801, 1.894, 16.87], [2.105, 6.207, 8.061], [10.389, 3.784, 12.532], [8.967, 1.576, 6.224], [8.774, 2.771, 15.242], [4.511, 8.769, 7.766], [5.449, 8.645, 10.159], [7.072, 8.589, 8.073], [4.584, 9.181, 6.172], [0.025, 1.518, 11.551], [2.986, 1.626, 15.833], [1.116, 0.447, 8.522], [5.675, 1.119, 12.052], [8.209, 4.13, 6.914], [3.106, 8.949, 5.494], [3.12, 8.949, 14.348], [9.114, 2.817, 18.386], [6.035, 2.917, 10.229], [3.481, 0.796, 13.238], [8.014, 2.541, 7.146], [8.266, 6.064, 8.814], [8.634, 8.632, 12.116], [0.682, 6.831, 7.689], [0.907, 7.991, 6.611], [1.377, 10.027, 12.679], [7.217, 0.626, 12.16], [1.533, 2.036, 8.508], [0.518, 10.497, 11.419], [8.243, 2.182, 8.718], [1.443, 5.755, 12.73], [2.145, 10.183, 7.529], [6.48, 2.259, 6.738], [2.943, 9.754, 12.996], [10.131, 0.107, 7.959], [10.202, 5.732, 7.033], [7.67, 0.774, 10.619], [7.892, 6.78, 6.32], [8.597, 5.654, 7.264], [3.987, 2.076, 7.548], [8.492, 9.428, 6.082], [9.766, 5.818, 11.096], [0.53, 5.0, 11.621], [3.569, 6.619, 10.16], [8.5, 3.257, 10.982], [5.31, 1.259, 7.179], [0.48, 10.253, 5.523], [3.627, 2.003, 10.228], [3.064, 2.584, 8.746], [1.284, 10.359, 10.01], [5.14, 6.871, 12.219], [2.675, 5.5, 9.38], [4.42, 7.725, 11.072], [1.769, 5.09, 14.184], [0.403, 5.478, 15.037], [7.381, 5.272, 20.532], [2.273, 9.185, 22.399], [0.745, 0.62, 16.901], [6.637, 6.765, 16.897], [9.107, 8.061, 18.424], [9.271, 9.185, 22.398], [5.776, 1.478, 20.106], [2.195, 1.311, 20.119], [4.023, 8.859, 24.212], [3.927, 2.576, 20.4], [5.715, 0.094, 18.54], [0.468, 0.104, 20.557], [2.268, 1.212, 22.198], [9.395, 1.696, 16.783], [5.872, 7.973, 18.502], [4.13, 0.018, 20.503], [5.772, 3.933, 22.398], [9.189, 0.17, 18.434], [9.273, 3.937, 22.401], [5.808, 6.71, 20.16], [7.544, 2.57, 20.298], [4.022, 1.166, 24.152], [0.521, 6.418, 24.162], [4.024, 10.298, 22.681], [2.38, 5.172, 18.545], [7.522, 6.417, 24.157], [2.273, 3.936, 22.396], [0.547, 5.386, 20.526], [4.806, 3.751, 15.194], [7.376, 1.384, 16.835], [7.45, 4.061, 18.849], [0.525, 3.607, 24.211], [5.692, 2.899, 18.597], [5.772, 7.712, 23.788], [0.521, 10.3, 22.682], [2.268, 6.645, 19.984], [7.521, 3.607, 24.213], [0.564, 2.554, 20.046], [0.521, 8.86, 24.211], [9.27, 1.213, 22.201], [4.261, 9.453, 16.891], [4.013, 3.977, 18.976], [4.081, 5.298, 20.534], [0.662, 3.049, 16.698], [9.318, 1.412, 20.097], [9.355, 6.771, 20.05], [9.271, 7.713, 23.788], [9.273, 6.464, 22.204], [4.023, 6.416, 24.16], [5.771, 2.461, 23.787], [5.77, 1.212, 22.201], [0.522, 1.166, 24.154], [5.936, 0.094, 16.407], [7.52, 8.858, 24.212], [0.561, 8.132, 16.106], [5.77, 6.46, 22.204], [7.544, 7.847, 20.372], [9.272, 2.461, 23.787], [2.271, 7.714, 23.792], [5.705, 1.49, 14.875], [7.516, 0.057, 20.501], [0.522, 5.052, 22.689], [5.773, 9.183, 22.396], [4.023, 5.05, 22.686], [7.523, 1.166, 24.158], [7.584, 9.27, 18.851], [7.523, 5.049, 22.686], [2.271, 6.464, 22.207], [2.272, 2.462, 23.784], [7.523, 10.3, 22.684], [4.022, 3.608, 24.212], [9.283, 7.846, 13.413], [3.991, 9.263, 18.837], [9.115, 5.375, 18.625], [3.181, 7.743, 15.945], [0.646, 7.819, 19.91], [5.73, 5.486, 18.498], [8.436, 6.736, 15.928], [4.018, 7.876, 20.261], [5.026, 5.51, 13.764], [0.501, 9.189, 18.176], [3.003, 5.939, 14.761], [4.46, 3.328, 12.486], [6.934, 3.244, 15.273], [2.244, 3.546, 14.115], [6.948, 4.436, 13.928], [2.574, 2.402, 18.262], [0.431, 4.158, 18.63], [8.283, 1.644, 12.952], [9.946, 7.106, 15.046], [7.119, 9.039, 16.654], [2.383, 10.29, 18.774], [5.286, 6.831, 15.6], [2.669, 7.859, 18.165], [3.822, 2.388, 14.252]]}, "run_times": ["melt and quench of 2 cells with the learned potential PET-MAD, 64 runs (168 atoms): 2,389 to 7,216 s each on 4 vCPUs (AMD EPYC, Intel Xeon).", "r²SCAN relaxation, 128 runs (168 atoms): 129 to 948 s each on 16 vCPUs (AMD EPYC, Intel Xeon).", "HSE06 single point, 4 runs (168 atoms): 418 to 875 s each on 16 vCPUs (AMD EPYC, Intel Xeon)."]}